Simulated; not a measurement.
{"formula": "ScPd", "space_group": "Pm-3m", "property": "surface energy and work function", "of": {"face": "(1 1 1)", "termination": "half a plane of Pd, with Sc at 0.95 Å beneath it as cut"}, "method": {"name": "r²SCAN on a slab", "program": "dft", "known_error": "In our r²SCAN tests, work functions were 0.2 eV too low on average and up to 0.7 (37 faces of 16 crystals), and five elements' mean surface energies within 21% of measurement; compounds' are untested."}, "notes": ["The surface stress is rough: in our test on one face of a metal, it went from 0.8 to 1.9 N/m with the mesh and the thickness.", "The cut leaves half of one plane on each side, and a face that ends in a whole plane can have very different values.", "The cut breaks 31.9 Sc–Pd (2.85 Å), 16.0 Pd–Pd (3.29 Å) and 16.0 Sc–Sc (3.29 Å) bonds per nm², for the two new faces together.", "The slab is bare and stoichiometric. A learned potential (PET-OMat) chose its cut and starting positions, from which r²SCAN relaxed it. A reconstruction may have been missed, and no other thickness was tried."], "caution": "The crystal's structure or ground state is in some doubt; see the notes after the results.", "values": {"surface_energy_J_per_m2": 1.46, "work_function_eV": 3.42, "tensile_surface_stress_averaged_over_directions_N_per_m": 1.7, "outer_atoms_move_out_from_slab_middle_A": {"Pd": -0.42}}, "structure": {"cell": {"a": 3.294}, "sites": [["Sc", "1a", 0, 0, 0], ["Pd", "1b", 0.5, 0.5, 0.5]], "relaxed_in": "r²SCAN", "starting_structure": "a measured one from the Crystallography Open Database", "slab": {"atoms": 32, "thickness_A": 15.2, "surface_cell": {"a": 4.66, "b": 8.07, "gamma": 90.0}}}, "ground_state": {"method": "r²SCAN", "program": "dft", "energy_above_hull_meV_per_atom": 0, "magnetic_order": "none"}, "notes_on_the_results": {"notes": ["Another cut of this face gives 1.48 J/m², as the mean of its two sides.", "The remaining notes are on the crystal's structure and ground state.", "Learned potentials relaxed some other structures of this formula and put them higher, and DFT didn't calculate them, so one may still be lower."]}, "run_times": {"this_property": ["The learned potential PET-OMat, first guess at the structure, which DFT may not use (2 atoms): 8 s on 4 vCPUs (AMD EPYC).", "The learned potential PET-OMat, screening and relaxations of candidate slabs, 3 runs (at most 112 atoms): from 18 s (1 face) to 31 s (7 faces) on 16 vCPUs, summing to 70 s.", "r²SCAN relaxation in a fixed cell (14 atoms, 88 k-points, cell with vacuum, 4 steps): 61 s on 4 vCPUs (Intel Xeon).", "r²SCAN single point, 3 runs: from 21 s (2 atoms, 5,712 k-points) to 69 s (14 atoms, 204 k-points, cell with vacuum) on 4 vCPUs (Intel Xeon 6975P-C), summing to 2.1 min.", "r²SCAN relaxation in a fixed cell, 4 runs (cell with vacuum, 4 steps): from 10 s (10 atoms, 121 k-points) to 31 s (32 atoms, 40 k-points) on 16 vCPUs, summing to 81 s.", "r²SCAN single point, 4 runs: from 13 s (2 atoms, 5,780 k-points) to 46 s (10 atoms, 289 k-points, cell with vacuum) on 4 vCPUs (Intel Xeon), summing to 1.8 min.", "r²SCAN single point, 3 runs (cell with vacuum): from 9 s (16 atoms, 144 k-points) to 49 s (32 atoms, 84 k-points) on 16 vCPUs (AMD EPYC), summing to 73 s.", "Together these used 80 vCPU-minutes.", "These runs were for 5 cuts of its faces together."]}}